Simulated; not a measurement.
{"formula": "KFeCr2O8", "space_group": "P-3", "property": "band gap", "method": {"name": "HSE06, without phonons or spin–orbit coupling", "program": "dft", "known_error": "In our tests on 44 magnetic insulators of 3d metals, HSE06 missed the measured gap, mostly an edge of absorption, by 0.7 eV on average, and was usually too wide."}, "notes": ["Whether the gap is direct is judged in the zone of the magnetic cell, which is twice as large as the crystal's primitive cell and folds its bands.", "Excitations within a partly filled d shell can absorb light far below this gap.", "The remaining notes are on the crystal's structure and ground state.", "r²SCAN+U can choose the wrong magnetic order, or give one to a crystal that really has none."], "values": {"band_gap_eV": 3.27, "gap_type": "indirect", "least_direct_gap_eV": 3.32, "sizes_of_the_largest_moments_within_atomic_spheres_μB": {"Fe": 4.04}}, "structure": {"cell": {"a": 5.239, "c": 7.359}, "sites": [["K", "1a", 0, 0, 0], ["Fe", "1b", 0, 0, 0.5], ["Cr", "2d", "1/3", "2/3", 0.2671], ["O", "2d", "1/3", "2/3", 0.0501], ["O", "6g", 0.081, 0.3354, 0.338]], "relaxed_in": "r²SCAN+U (U = 2.5 eV on Fe and 1 eV on Cr)", "starting_structure": "a calculated one from the Alexandria database"}, "ground_state": {"method": "r²SCAN+U", "program": "dft", "energy_above_hull_meV_per_atom": 5, "band_gap_eV": 2.29, "magnetic_order": "antiferromagnetic"}, "notes_on_the_results": {"notes": ["The remaining notes are on the crystal's structure and ground state.", "The crystal lies 5 meV per atom above another structure of this formula, one from the Materials Project in space group C2/m."]}, "run_times": {"this_property": ["HSE06 single point with band energies (24 atoms, 24 k-points, bands at 6 k-points, spin-polarised): 2.0 min on 16 vCPUs (Intel Xeon)."]}}